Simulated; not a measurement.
{"series": "Guests on sites of Au at the coherent twin boundary on (1 1 1) in fcc Au", "what_changes": "the guest", "about": "These values are gathered from the members' own records, and the series may have further members that aren't given here. A pair of members is compared in the methods that have both. The methods disagree on it if two put it in opposite orders, each by more than any stated margin, and it's otherwise too close to tell if one is within that margin. Signs are counted likewise. A percentage is null where the mean size is within the margin. Agreement between methods doesn't show that they're right.", "quantities": [{"quantity": "the segregation energy on the site nearest the fault's middle, in eV", "methods_and_checks": [{"for": ["a vacancy of Au"], "about": "Each energy is against a site far from the fault, and is negative where the fault binds the guest. r²SCAN relaxed a member in VASP 6.6.1, with plane waves and PAW, and any other functional is a single point on that structure, scaled to its own volume but for HSE06 and TASK. These segregation energies haven't been checked against measurements. Any checks and tests that are quoted were made in another program, our DFT code, on like cells. On six nonmagnetic solutes in metals, the two programs' segregation energies differed on average by 0.005 eV (6%) in r²SCAN, and 0.006 (9%) in PBEsol and RPBE."}, {"for": ["Be on a site of Au", "Mg on a site of Au", "Al on a site of Au", "Si on a site of Au", "Ca on a site of Au", "Sc on a site of Au", "Cu on a site of Au", "Zn on a site of Au", "Ga on a site of Au", "As on a site of Au", "Se on a site of Au", "Y on a site of Au", "Zr on a site of Au", "Pd on a site of Au", "Ag on a site of Au", "Cd on a site of Au", "In on a site of Au", "Sn on a site of Au", "Sb on a site of Au", "Te on a site of Au", "La on a site of Au", "Hf on a site of Au", "Ir on a site of Au", "Pt on a site of Au", "Pb on a site of Au", "Bi on a site of Au"], "about": "Each energy is against a site far from the fault, and is negative where the fault binds the guest. r²SCAN relaxed a member in VASP 6.6.1, with plane waves and PAW, and any other functional is a single point on that structure, scaled to its own volume but for HSE06 and TASK. No segregation energy has been checked directly. The changes that they imply in an intrinsic fault's energy missed their check against four measured alloys of Cu and Ag, with 5 to 10% of solute: all fell, as measured, but the median error was 75% (8 mJ/m²), and the three of Cu fell too far. Any checks and tests that are quoted were made in another program, our DFT code, on like cells. On six nonmagnetic solutes in metals, the two programs' segregation energies differed on average by 0.005 eV (6%) in r²SCAN, and 0.006 (9%) in PBEsol and RPBE."}], "members": [{"member": "a vacancy of Au", "r2SCAN": 0.037, "PBEsol": 0.047, "RPBE": 0.029}, {"member": "Be on a site of Au", "note": "The guest lies 0.73 Å off its site at the reference, and not every direction was tried at each site. ", "r2SCAN": 0.009, "PBEsol": 0.009, "RPBE": 0.005}, {"member": "Mg on a site of Au", "r2SCAN": -0.003, "PBEsol": -0.007, "RPBE": -0.006}, {"member": "Al on a site of Au", "r2SCAN": -0.016, "PBEsol": -0.025, "RPBE": -0.017}, {"member": "Si on a site of Au", "r2SCAN": -0.022, "PBEsol": -0.038, "RPBE": -0.017}, {"member": "Ca on a site of Au", "r2SCAN": -0.022, "PBEsol": -0.01, "RPBE": -0.026}, {"member": "Sc on a site of Au", "r2SCAN": 0.026, "PBEsol": 0.029, "RPBE": 0.02}, {"member": "Cu on a site of Au", "r2SCAN": 0.016, "PBEsol": 0.017, "RPBE": 0.012}, {"member": "Zn on a site of Au", "r2SCAN": -0.01, "PBEsol": -0.015, "RPBE": -0.011}, {"member": "Ga on a site of Au", "r2SCAN": -0.023, "PBEsol": -0.035, "RPBE": -0.023}, {"member": "As on a site of Au", "r2SCAN": -0.033, "PBEsol": -0.05, "RPBE": -0.025}, {"member": "Se on a site of Au", "note": "The lowest form found isn't the same at every site, so a lower one may have been missed at some.", "r2SCAN": -0.045, "PBEsol": -0.052, "RPBE": -0.035}, {"member": "Y on a site of Au", "r2SCAN": -0.011, "PBEsol": 0.0, "RPBE": -0.01}, {"member": "Zr on a site of Au", "r2SCAN": 0.041, "PBEsol": 0.042, "RPBE": 0.035}, {"member": "Pd on a site of Au", "r2SCAN": 0.037, "PBEsol": 0.04, "RPBE": 0.03}, {"member": "Ag on a site of Au", "r2SCAN": 0.002, "PBEsol": 0.002, "RPBE": -0.001}, {"member": "Cd on a site of Au", "r2SCAN": -0.023, "PBEsol": -0.029, "RPBE": -0.022}, {"member": "In on a site of Au", "r2SCAN": -0.038, "PBEsol": -0.049, "RPBE": -0.035}, {"member": "Sn on a site of Au", "r2SCAN": -0.047, "PBEsol": -0.063, "RPBE": -0.039}, {"member": "Sb on a site of Au", "r2SCAN": -0.054, "PBEsol": -0.071, "RPBE": -0.043}, {"member": "Te on a site of Au", "r2SCAN": -0.066, "PBEsol": -0.078, "RPBE": -0.052}, {"member": "La on a site of Au", "r2SCAN": -0.079, "PBEsol": -0.054, "RPBE": -0.066}, {"member": "Hf on a site of Au", "r2SCAN": 0.04, "PBEsol": 0.042, "RPBE": 0.032}, {"member": "Ir on a site of Au", "r2SCAN": 0.064, "PBEsol": 0.066, "RPBE": 0.055}, {"member": "Pt on a site of Au", "r2SCAN": 0.037, "PBEsol": 0.038, "RPBE": 0.032}, {"member": "Pb on a site of Au", "r2SCAN": -0.062, "PBEsol": -0.075, "RPBE": -0.054}, {"member": "Bi on a site of Au", "r2SCAN": -0.07, "PBEsol": -0.088, "RPBE": -0.058}], "agreement": {"margin": 0.01, "all methods": {"on_each_member's_sign": {"agree": 21, "disagree": 0, "too_close_to_tell": 6}, "on_each_pair's_order": {"agree": 283, "disagree": 3, "too_close_to_tell": 65}}, "PBEsol against r2SCAN": {"on_each_member's_sign": {"agree": 21, "disagree": 0, "too_close_to_tell": 6}, "on_each_pair's_order": {"agree": 294, "disagree": 3, "too_close_to_tell": 54}, "mean_difference": -0.00341, "mean_absolute_difference_as_percent_of_the_mean_size": 25.1, "mean_absolute_difference_in_changes_between_members_as_percent_of_their_mean_size": 26.0}, "RPBE against r2SCAN": {"on_each_member's_sign": {"agree": 22, "disagree": 0, "too_close_to_tell": 5}, "on_each_pair's_order": {"agree": 295, "disagree": 0, "too_close_to_tell": 56}, "mean_difference": 0.000926, "mean_absolute_difference_as_percent_of_the_mean_size": 17.5, "mean_absolute_difference_in_changes_between_members_as_percent_of_their_mean_size": 18.2}}}, {"quantity": "the segregation energy on the next site, 2.4 Å from the fault's middle, in eV", "methods_and_checks": [{"for": ["a vacancy of Au"], "about": "Each energy is against a site far from the fault, and is negative where the fault binds the guest. r²SCAN relaxed a member in VASP 6.6.1, with plane waves and PAW, and any other functional is a single point on that structure, scaled to its own volume but for HSE06 and TASK. These segregation energies haven't been checked against measurements. Any checks and tests that are quoted were made in another program, our DFT code, on like cells. On six nonmagnetic solutes in metals, the two programs' segregation energies differed on average by 0.005 eV (6%) in r²SCAN, and 0.006 (9%) in PBEsol and RPBE."}, {"for": ["Be on a site of Au", "Mg on a site of Au", "Al on a site of Au", "Si on a site of Au", "Ca on a site of Au", "Sc on a site of Au", "Cu on a site of Au", "Zn on a site of Au", "Ga on a site of Au", "As on a site of Au", "Se on a site of Au", "Y on a site of Au", "Zr on a site of Au", "Pd on a site of Au", "Ag on a site of Au", "Cd on a site of Au", "In on a site of Au", "Sn on a site of Au", "Sb on a site of Au", "Te on a site of Au", "La on a site of Au", "Hf on a site of Au", "Ir on a site of Au", "Pt on a site of Au", "Pb on a site of Au", "Bi on a site of Au"], "about": "Each energy is against a site far from the fault, and is negative where the fault binds the guest. r²SCAN relaxed a member in VASP 6.6.1, with plane waves and PAW, and any other functional is a single point on that structure, scaled to its own volume but for HSE06 and TASK. No segregation energy has been checked directly. The changes that they imply in an intrinsic fault's energy missed their check against four measured alloys of Cu and Ag, with 5 to 10% of solute: all fell, as measured, but the median error was 75% (8 mJ/m²), and the three of Cu fell too far. Any checks and tests that are quoted were made in another program, our DFT code, on like cells. On six nonmagnetic solutes in metals, the two programs' segregation energies differed on average by 0.005 eV (6%) in r²SCAN, and 0.006 (9%) in PBEsol and RPBE."}], "members": [{"member": "a vacancy of Au", "r2SCAN": 0.019, "PBEsol": 0.026, "RPBE": 0.014}, {"member": "Be on a site of Au", "note": "The guest lies 0.73 Å off its site at the reference, and not every direction was tried at each site. ", "r2SCAN": 0.0, "PBEsol": 0.012, "RPBE": -0.002}, {"member": "Mg on a site of Au", "r2SCAN": -0.007, "PBEsol": -0.012, "RPBE": -0.007}, {"member": "Al on a site of Au", "r2SCAN": -0.008, "PBEsol": -0.019, "RPBE": -0.007}, {"member": "Si on a site of Au", "r2SCAN": -0.013, "PBEsol": -0.032, "RPBE": -0.009}, {"member": "Ca on a site of Au", "r2SCAN": -0.024, "PBEsol": -0.019, "RPBE": -0.023}, {"member": "Sc on a site of Au", "r2SCAN": -0.009, "PBEsol": -0.007, "RPBE": -0.008}, {"member": "Cu on a site of Au", "r2SCAN": 0.01, "PBEsol": 0.011, "RPBE": 0.008}, {"member": "Zn on a site of Au", "r2SCAN": -0.004, "PBEsol": -0.01, "RPBE": -0.005}, {"member": "Ga on a site of Au", "r2SCAN": -0.013, "PBEsol": -0.025, "RPBE": -0.013}, {"member": "As on a site of Au", "r2SCAN": -0.029, "PBEsol": -0.046, "RPBE": -0.021}, {"member": "Se on a site of Au", "note": "The lowest form found isn't the same at every site, so a lower one may have been missed at some.", "r2SCAN": -0.05, "PBEsol": -0.051, "RPBE": -0.037}, {"member": "Y on a site of Au", "r2SCAN": -0.026, "PBEsol": -0.026, "RPBE": -0.022}, {"member": "Zr on a site of Au", "r2SCAN": -0.007, "PBEsol": -0.001, "RPBE": -0.005}, {"member": "Pd on a site of Au", "r2SCAN": 0.02, "PBEsol": 0.024, "RPBE": 0.017}, {"member": "Ag on a site of Au", "r2SCAN": 0.0, "PBEsol": 0.0, "RPBE": -0.001}, {"member": "Cd on a site of Au", "r2SCAN": -0.016, "PBEsol": -0.02, "RPBE": -0.014}, {"member": "In on a site of Au", "r2SCAN": -0.025, "PBEsol": -0.037, "RPBE": -0.022}, {"member": "Sn on a site of Au", "r2SCAN": -0.032, "PBEsol": -0.049, "RPBE": -0.026}, {"member": "Sb on a site of Au", "r2SCAN": -0.041, "PBEsol": -0.06, "RPBE": -0.032}, {"member": "Te on a site of Au", "r2SCAN": -0.058, "PBEsol": -0.072, "RPBE": -0.046}, {"member": "La on a site of Au", "r2SCAN": -0.051, "PBEsol": -0.05, "RPBE": -0.043}, {"member": "Hf on a site of Au", "r2SCAN": -0.008, "PBEsol": -0.005, "RPBE": -0.008}, {"member": "Ir on a site of Au", "r2SCAN": 0.043, "PBEsol": 0.045, "RPBE": 0.038}, {"member": "Pt on a site of Au", "r2SCAN": 0.023, "PBEsol": 0.024, "RPBE": 0.02}, {"member": "Pb on a site of Au", "r2SCAN": -0.036, "PBEsol": -0.05, "RPBE": -0.029}, {"member": "Bi on a site of Au", "r2SCAN": -0.043, "PBEsol": -0.061, "RPBE": -0.033}], "agreement": {"margin": 0.01, "all methods": {"on_each_member's_sign": {"agree": 17, "disagree": 0, "too_close_to_tell": 10}, "on_each_pair's_order": {"agree": 241, "disagree": 1, "too_close_to_tell": 109}}, "PBEsol against r2SCAN": {"on_each_member's_sign": {"agree": 18, "disagree": 0, "too_close_to_tell": 9}, "on_each_pair's_order": {"agree": 253, "disagree": 1, "too_close_to_tell": 97}, "mean_difference": -0.00463, "mean_absolute_difference_as_percent_of_the_mean_size": 34.6, "mean_absolute_difference_in_changes_between_members_as_percent_of_their_mean_size": 37.8}, "RPBE against r2SCAN": {"on_each_member's_sign": {"agree": 17, "disagree": 0, "too_close_to_tell": 10}, "on_each_pair's_order": {"agree": 253, "disagree": 0, "too_close_to_tell": 98}, "mean_difference": 0.00256, "mean_absolute_difference_as_percent_of_the_mean_size": 18.4, "mean_absolute_difference_in_changes_between_members_as_percent_of_their_mean_size": 20.6}}}]}